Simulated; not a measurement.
{"step": "RhF6* → RhF5* + F*", "covered_by": "CH3*, 6 in the cell, or 6.0 a nm²", "face": "Rh(111)", "about": "Part of a network of reactions for the thermal atomic layer deposition of Rh on itself. The slab was cut from the crystal at rev-vdW-DF2's lattice (a = 3.811 Å), and is 6.6 Å thick, with its lowest 50% of atoms held. In rev-vdW-DF2's tests of this slab with Cl, CO and an adatom, a finer k-mesh than the energies' moved an energy of adsorption by up to 0.01 eV (0.6%), a wider cell (where the site was the same) by 0.04 eV (2.1%), and more held layers by 0.06 eV (3.0%), where the percentages are of those energies' mean size. The clean slab has no moment in rev-vdW-DF2, but r²SCAN+rVV10 has a magnetic state that is 3 meV an atom lower, which isn't used.", "method": "Plane-wave PAW DFT in our DFT code. rev-vdW-DF2 made the structures and vibrations, from starts that learned potentials proposed, and r²SCAN+rVV10, optB88-vdW and RPBE are single points on those structures. optB88-vdW is close kin to rev-vdW-DF2, so their agreement shows little. RPBE has no dispersion, so it binds large fragments too weakly, to the slab and to each other. A star marks what is adsorbed. Energies are electronic, with no zero-point energy unless they say so. PET-MAD ran with D3 dispersion. The slab is Rh64, with its lowest 32 atoms held, in a cell of 1.01 nm² by 25 Å, with a dipole correction. Its k-mesh is 2×2 shifted for structures and 3×3 shifted for energies, which are extrapolated from a Gaussian smearing of 0.2 eV. Each energy had a search for lower electronic states. rev-vdW-DF2's also tested for a magnet, and the other methods have spin only where it found one. In a bond or a structure the slab's atoms are marked (s) and the layer's (l), and z is from the slab's highest atom under the layer alone. Atoms count as bonded within 1.22 times the sum of their covalent radii plus 0.1 Å, and hollows of different stacking aren't told apart. Wavenumbers are with the slab held still, so by the reduced mass the stretch of a bond to one of its atoms is too low, by up to about half where that atom is much the lighter. The layer is held still too, so the stretch of a heavy atom's bond to one of its light atoms can be several times too low. The layer's copies are spectators, and whatever the equation names is added to them. Every structure has that same count, which stay whole on the slab but are arranged anew, and its energy is taken against the layer alone, as its own search arranged it, which needn't be the lowest way. What is added can squeeze the spectators into the rest of a small cell, which can cost more than on a wide face at this coverage. Only a metal atom that is added, bare or in a complex, may bond to spectators, and not if one of its ligands is their like. Any other bond to one counts as another species, and so as another step. Whether such a layer would form, or last at a process's temperature, isn't tested here. Each reactant and product is at its lowest found, in a cell of its own with the whole layer. But RhF6* was sought by landing the free molecule, so a lower form may lie behind a barrier. A path may pass through such a form, and the values still count from the given one.", "the_layer_alone_in_rev-vdW-DF2": {"copies_by_their_bonds": {"C to 1 Rh": 3, "C to 3 Rh": 3}}, "search": "The learned potential PET-MAD began 18 scans and 40 guesses with the bonds half made, tried tops in 112 further arrangements of the spectators, and refined the lowest. DFT tried 3 of its lowest paths, and a lower one may exist. Moves between sites, of the spectators too, are taken to be faster than the step.", "known_errors": ["Against 15 barriers of small molecules on Ru, Rh, Ir and NiAl, derived from measurements (three are those of functionals that match molecular beams, one of them RPBE), the mean absolute error was 0.41 eV (46% of the mean size) in rev-vdW-DF2, 0.50 (55%) in r²SCAN+rVV10, 0.35 (39%) in optB88-vdW and 0.16 (18%) in RPBE. On average rev-vdW-DF2 put the 7 from the gas 0.56 eV (77%) too low, the 5 splittings on the surface 0.29 eV (31%) too low and the 3 recombinations 0.28 eV (22%) too high. In rev-vdW-DF2, 29 differences between them of over 0.2 eV (0.87 on average) were 58% off, and 86% had the right sign. So rev-vdW-DF2 missed our pass mark (0.2 eV and 25%, with differences under 50% off and 85% right in sign). RPBE met it. Trends between faces are barely tested. No measured case had a halogen, a precursor or a large ligand, or was on Mo or a silicide.", "In all 26 whole reactions that were checked against tabulated enthalpies (of metal halides, carbonyls and RuO₄), all four methods put the way from the gaseous precursor to the film too far uphill, by a mean 1.6 to 1.9 eV a molecule (47% to 57% of the mean size). Their spread doesn't show this error, and how it's shared among the steps is unknown.", "That check is of clean faces. Among spectators only two values were checked, water's binding among O on Ru and CO's barrier to burning among O on Rh (with 0.44 of a layer, against the measured 0.5), and the mean absolute error was 0.18 eV (20% of the mean size) in rev-vdW-DF2, 0.33 (37%) in r²SCAN+rVV10, 0.18 (21%) in optB88-vdW and 0.27 (30%) in RPBE. These are too few for a pass.", "A lower arrangement may exist. A fragment that is no step's reactant has seldom had such a start.", "Of 161 random states and tops on covered faces, a search twice as long from another seed found one lower by over 0.1 eV for 29 (18%), by 1.12 eV at most, and only a higher one for 25. It found one for 1 of the 2 that had none.", "In 14 random cases with no spin in the narrower cells, VASP's r²SCAN+rVV10 gave the saddles' heights over their two ends within 0.008 eV of this program's on average (1.0% of their mean size), and 0.04 eV at worst."], "outcome": "The top is a saddle that was converged on DFT's forces, with a negative curvature along its mode. DFT relaxations from its two sides gave the structures before and after it. Those could stop at 0.05 eV/Å, so either may be a shelf and no true minimum.", "top_above_the_reactants_eV": {"covered": {"rev-vdW-DF2": 0.59, "r²SCAN+rVV10": 0.5, "optB88-vdW": 0.61, "RPBE": 0.93, "range": "0.43 eV, 65% of their mean size (0.11 eV without RPBE)"}, "clean": {"rev-vdW-DF2": 0.32, "r²SCAN+rVV10": 0.07, "optB88-vdW": 0.3, "RPBE": 0.77}}, "top_above_the_free_molecule_eV": {"covered": {"rev-vdW-DF2": -4.3, "r²SCAN+rVV10": -5.12, "optB88-vdW": -4.56, "RPBE": -2.3, "range": "2.82 eV, 69% of their mean size (0.82 eV without RPBE)", "signs": "agree"}, "clean": {"rev-vdW-DF2": -3.76, "r²SCAN+rVV10": -4.65, "optB88-vdW": -4.01, "RPBE": -2.29}}, "rise_of_the_top_from_the_clean_face_eV": {"rev-vdW-DF2": -0.54, "r²SCAN+rVV10": -0.47, "optB88-vdW": -0.55, "RPBE": -0.01, "range": "0.54 eV, 138% of their mean size (0.08 eV without RPBE)", "signs": "too near zero to tell"}, "rates": {"about": "By transition-state theory, at kT/h over the highest in free energy of the top and the two sides, with no tunnelling, diffusion or count of equivalent paths. Where two fragments meet, a constant is per site, and is to be multiplied by both coverages. The adsorbate's atoms vibrate harmonically on a rigid slab, with imaginary modes and those under 50 cm⁻¹ raised to that, which understates the entropy of what is loosely bound. They leave out the layer's own vibrations and the entropy of its arrangements. The products apart have no energy here, so no rise to them is counted.", "°C": [200, 300, 400], "forward": {"rev-vdW-DF2_zero_point_change_to_the_top_eV": -0.02, "rev-vdW-DF2_prefactor_over_the_top_at_300_°C_per_s": "2.7e+12", "log10_rate_constant_per_s": {"rev-vdW-DF2": [6.3, 7.4, 8.2], "r²SCAN+rVV10": [7.3, 8.3, 8.9], "optB88-vdW": [6.1, 7.2, 8.0], "RPBE": [2.8, 4.5, 5.7], "range": [4.5, 3.8, 3.2], "range_without_RPBE": [1.2, 1.1, 0.9]}}, "from_the_gas": {"about": "Of an ideal gas that is trapped at every collision, and then either leaves or takes this step, on 15 sites a nm². It assumes a free way to where the path begins, which may be a ready hole in the layer, so the real chance may be orders of magnitude lower.", "collisions_per_site_and_s_at_10_Pa": [5500.0, 5000.0, 4600.0], "log10_chance_per_collision_if_the_way_in_is_free": {"rev-vdW-DF2": [0.0, 0.0, 0.0], "r²SCAN+rVV10": [0.0, 0.0, 0.0], "optB88-vdW": [0.0, 0.0, 0.0], "RPBE": [0.0, 0.0, 0.0], "range": [0.0, 0.0, 0.0], "range_without_RPBE": [0.0, 0.0, 0.0]}}}, "in_rev-vdW-DF2": {"apart": {"RhF6*": "F to 1 Rh (×3)"}, "along_the_path": {"before": {"eV_against_the_top_on_the_structures_mesh": -0.41, "parting_Rh1–F4_Å": 2.01, "bonded": "F to 1 Rh (×3)"}, "top": {"eV_against_the_top_on_the_structures_mesh": 0.0, "parting_Rh1–F4_Å": 2.66, "bonded": "Rh to 1 Rh; F to 1 Rh (×2); F to 2 Rh"}, "after": {"eV_against_the_top_on_the_structures_mesh": -0.12, "parting_Rh1–F4_Å": 3.4, "bonded": "Rh to 1 Rh; F to 1 Rh (×3)"}}, "at_the_top": {"bonds_to_the_slab_Å": {"Rh1–Rh(s)": [2.84], "F2–Rh(s)": [2.06], "F4–Rh(s)": [2.16, 2.2], "F7–Rh(s)": [2.07]}, "own_bonds_Å": {"Rh1–F2": 2.04, "Rh1–F3": 1.92, "Rh1–F5": 1.89, "Rh1–F6": 1.9, "Rh1–F7": 2.02}, "bader_charge_e": -1.85, "bader_charges_e": {"Rh1": 1.57, "F2": -0.6, "F3": -0.58, "F4": -0.61, "F5": -0.49, "F6": -0.55, "F7": -0.59}, "work_function_eV": {"the_layer_alone": 4.39, "with_it": 6.46}, "wavenumbers_cm-1": "30i 59 70 100 121 137 138 163 192 206 222 237 245 340 360 365 421 428 538 564 571", "to_the_nearest_spectators_Å": ["F3–H(l) 2.04", "F6–H(l) 2.13", "F7–H(l) 2.25"], "structure_Å": "Rh1 0.00 0.00 2.64; F2 1.44 -1.25 1.92; F3 1.40 1.19 3.20; F4 -0.37 2.37 1.49; F5 0.12 -1.18 4.11; F6 -1.42 1.00 3.42; F7 -1.40 -1.30 1.98; Rh(s) -0.09 0.84 -0.07; Rh(s) 1.26 -1.47 -0.12; Rh(s) -1.42 3.20 -0.21; Rh(s) -1.46 -1.46 -0.09; H(l) 2.95 0.73 1.97; H(l) -2.80 1.30 1.83; H(l) -0.77 -3.42 2.41"}}, "doubts": ["The barrier to getting through the layer from the gas has no estimate here, and may be what limits this step."], "notes_on_the_results": {"doubts": ["RhF6* has a moment, but r²SCAN+rVV10 would make the whole slab a magnet. So that method ran without spin, and its energy includes rev-vdW-DF2's change with spin, of -0.03 eV.", "RhF6* on the clean face has a moment, but r²SCAN+rVV10 would make the whole slab a magnet. So that method ran without spin, and its energy includes rev-vdW-DF2's change with spin, of -0.07 eV."]}, "run_times": ["a search for a fragment's layers with the learned potential PET-MAD (120 atoms): 3,478 s on 16 vCPUs (AMD EPYC).", "anneals by molecular dynamics, and relaxations with a learned potential, and not DFT (88 atoms): 118 s on one shared H100.", "relaxations with a learned potential, and not DFT (88 atoms): 1 s on one shared H100.", "rev-vdW-DF2 relaxation of a slab in our DFT code, 5 runs (88 atoms): 44 to 109 s each on 16 vCPUs (AMD EPYC, Intel Xeon).", "rev-vdW-DF2 single point on a slab in our DFT code, with a search for lower electronic states, 4 runs (88 to 95 atoms): 37 to 805 s each on 16 vCPUs (AMD EPYC, Intel Xeon).", "a search for a fragment's poses with the learned potential PET-MAD (71 atoms): 843 s on 16 vCPUs (AMD EPYC).", "a search for a step's saddles with the learned potential PET-MAD, 2 runs (71 to 95 atoms): 796 to 2,114 s each on 16 vCPUs (AMD EPYC).", "a search for a fragment's poses among spectators with the learned potential PET-MAD (95 atoms): 1,017 s on 16 vCPUs (AMD EPYC).", "rev-vdW-DF2 search for a saddle and its ends in our DFT code, with the learned potential PET-MAD choosing the steps (95 atoms): 4,767 s on 16 vCPUs (Intel Xeon).", "r²SCAN+rVV10 single point on a slab in our DFT code, with a search for lower electronic states, 2 runs (88 to 95 atoms): 158 to 296 s each on 16 vCPUs (AMD EPYC, Intel Xeon).", "optB88-vdW single point on a slab in our DFT code, with a search for lower electronic states, 2 runs (88 to 95 atoms): 63 to 85 s each on 16 vCPUs (AMD EPYC, Intel Xeon).", "RPBE single point on a slab in our DFT code, with a search for lower electronic states, 2 runs (88 to 95 atoms): 47 to 135 s each on 16 vCPUs (AMD EPYC, Intel Xeon).", "rev-vdW-DF2 force constants of an adsorbate by finite differences in our DFT code, 2 runs (95 atoms): 835 to 930 s each on 16 vCPUs (Intel Xeon)."]}